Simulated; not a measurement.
{"formula": "CaAlNbO5", "space_group": "C2/c", "property": "orbital make-up of the electronic states", "method": {"name": "r²SCAN, with Löwdin's projections of the states", "program": "our DFT code", "known_error": "In our tests on 61 crystals, our DFT code and VASP agreed within 0.05 eV on a centre and 1 point on a share nine times in ten, but another choice of orbitals often changes a share by 10 to 60% of itself, and typically moves a centre by 0.1 eV, or by 0.3 for an early metal's d and 0.7 for a metal's p."}, "notes": ["Our DFT code projects the states on free atoms' orbitals, made orthogonal by Löwdin's method, and our own script averages over energy, so counts and shares are approximate.", "A shell's centre is the mean energy of the middle 80% of its filled states, over all its element's atoms, and its marks are the means around their 10% and 90% points. Its count includes its share of the bonds, so a formally empty shell has one too.", "What a shell has below the lowest energy that is counted, as in the 2s bands of N, O and F, is left out, so its count can be short.", "Energies are from the valence-band top, and states are counted down to −12 eV. A shell may have gaps between its marks, so its centre is a mean and needn't be a level. Weight in a distant band can pull a mark far out, and the centre too.", "The shares of the highest filled and the lowest empty state are means over any states that are degenerate with them. Those within 0.3 eV can differ, since a flatter band nearby can outweigh that state.", "The rest of the states lies in shells that aren't named, such as most elements' outer s, or in no orbital, as between the atoms. Most metals' empty p shells aren't projected on, so their neighbours' counts and shares take in part of that weight.", "The empty d shell of Ca is projected on for the shares, and not for the counts.", "The d shell of Ca is wide enough to take in part of the neighbours' states, so its weight in the filled states can be too high.", "The remaining notes are on the crystal's structure and ground state.", "In a wide-gap oxide of Ti, V, Nb, Ta, Mo or W, the gap in r²SCAN is typically 0 to 15% below the measured edge of absorption, by our tests."], "structure": {"cell": {"a": 6.711, "b": 8.946, "c": 7.366, "beta": 114.4}, "sites": [["Ca", "4e", 0, 0.3324, 0.25], ["Al", "4e", 0, 0.6838, 0.25], ["Nb", "4a", 0, 0, 0], ["O", "4e", 0, 0.0742, 0.25], ["O", "8f", 0.1047, 0.2041, 0.6131], ["O", "8f", 0.1912, 0.4417, 0.9133]], "relaxed_in": "r²SCAN", "starting_structure": "a calculated one from the Alexandria database"}, "values": {"filled_shells": {"Al 3p": {"electrons_per_atom": 0.7, "centre_eV": -3.0, "lower_mark_eV": -4.3, "upper_mark_eV": -1.2}, "Nb 4d": {"electrons_per_atom": 2.5, "centre_eV": -3.56, "lower_mark_eV": -4.9, "upper_mark_eV": -1.8}, "O 2p": {"electrons_per_atom": 5.1, "centre_eV": -1.98, "lower_mark_eV": -4.2, "upper_mark_eV": -0.5}}, "shares_within_0.3_eV_of_the_valence_band_top_percent": {"O 2p": 96, "Ca 3d": 1, "Nb 4d": 1, "the rest": 2}, "shares_within_0.3_eV_of_the_conduction_band_bottom_percent": {"Nb 4d": 78, "O 2p": 16, "Al 3p": 1, "Ca 3d": 1, "the rest": 3}, "shares_of_the_highest_filled_state_percent": {"O 2p": 97, "Nb 4d": 1, "Ca 3d": 1, "the rest": 1}, "shares_of_the_lowest_empty_state_percent": {"Nb 4d": 78, "O 2p": 14, "Ca 3d": 1, "the rest": 6}}, "ground_state": {"method": "r²SCAN", "program": "our DFT code", "energy_above_hull_meV_per_atom": 23, "magnetic_order": "none"}, "run_times": {"this_property": ["Our DFT code, r²SCAN single point with density of states, 2 runs (16 atoms, 100 k-points, 1,089-point k-mesh for the density of states): 25 to 26 s each on 16 vCPUs (AMD EPYC).", "Of these, the runs added for the analysis of the shells (methods run: r²SCAN) used 6.7 vCPU-minutes.", "Of these, the runs added for the analysis of the band edges (methods run: r²SCAN) used 6.9 vCPU-minutes.", "A calculation may also rest on runs that weren't added for it."]}}